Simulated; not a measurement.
{"formula": "HfZr3", "space_group": "Pmmn", "property": "relaxed structure and formation energy", "method": {"name": "r²SCAN", "program": "dft", "known_error": "On alloys and other crystals with few anions or none in our tests, it missed measured formation enthalpies by 0.05 eV per atom and volumes by 1.5% on average. Its competing phases and elements may have used any of our builds. Put on one zero, their energies agreed within 0.13 meV per atom in nine of ten, but about one magnetic run in fifty ended in another state."}, "notes": ["A learned potential took the relaxation's first steps, and DFT finished it. No distortion of lower symmetry was looked for, except any that an order of spins or orbitals brings, so the crystal may be unstable against one.", "The values with spin–orbit coupling rest on a further run, with no atom moved. All the others leave it out.", "The hull is built from a list of measured and predicted phases of these elements, in the same method. Most of those were relaxed by a learned potential and then loosely by DFT, which in a few left the potential's cell as it was.", "In our tests the cohesive energies of 22 transition metals missed by 0.4 eV per atom on average, and a compound carries its elements' errors in proportion.", "The states at the Fermi level are averaged over about 0.1 eV.", "A label such as Zr1 counts that element's sites, in the structure's order.", "The formation energy is relative to hcp Hf and ω-Zr (lower in r²SCAN than its usual form)."], "structure": {"origin_choice": 2, "cell": {"a": 5.12, "b": 6.47, "c": 5.604}, "sites": [["Hf", "2a", 0.25, 0.25, 0.1695], ["Zr", "2b", 0.25, 0.75, 0.1622], ["Zr", "4e", 0.25, -0.0002, 0.6673]], "relaxed_in": "r²SCAN", "before_relaxation": {"source": "a calculated one from the Open Quantum Materials Database", "space_group": "Pmmn", "origin_choice": 2, "cell": {"a": 5.146, "b": 6.44, "c": 5.58}, "sites": [["Hf", "2a", 0.25, 0.25, 0.1684], ["Zr", "2b", 0.25, 0.75, 0.1638], ["Zr", "4e", 0.25, 0.0001, 0.6671]]}}, "values": {"formation_energy_eV_per_atom": 0.011, "energy_above_hull_meV_per_atom": 33, "cohesive_energy_eV_per_atom": 5.85, "band_gap_eV": 0.0, "states_at_fermi_level_per_eV_per_atom": 0.74, "unenhanced_sommerfeld_coefficient_mJ_per_K2_per_mol_of_atoms": 1.73, "density_g_per_cm3": 8.09, "volume_Å3_per_atom": 23.21, "magnetic_order": "none", "formation_energy_with_spin_orbit_eV_per_atom": 0.009, "band_gap_with_spin_orbit_eV": 0.0, "states_at_fermi_level_with_spin_orbit_per_eV_per_atom": 0.74, "dimensions_of_bonding": 3, "is_polar": false, "nearest_neighbours_Å": {"Hf–Zr": 3.16}, "neighbours": {"Hf": "12 Zr at 3.16 to 3.25 Å [anticuboctahedron]", "Zr1": "4 Hf (2 at 3.16 and 2 at 3.24 Å) and 8 Zr (4 at 3.18, 2 at 3.21 and 2 at 3.26 Å) [anticuboctahedron]", "Zr2": "4 Hf (2 at 3.16, 1 at 3.23 and 1 at 3.25 Å) and 8 Zr at 3.17 to 3.26 Å [anticuboctahedron]"}, "lowest_mixture_of_other_formulas": [{"formula": "HfZr2", "space_group": "P6/mmm", "share_of_atoms": 0.75, "formation_energy_eV_per_atom": -0.03, "structure_is_from": "OQMD"}, {"formula": "Zr", "share_of_atoms": 0.25}], "energy_above_that_mixture_meV_per_atom": 33}, "notes_on_the_results": {"notes": ["Another structure of this formula, one from the Materials Project in space group P6_3/mmc, is level with the crystal, and has nearly the same volume.", "No lower state came from starting with parallel or opposed spins."]}, "run_times": {"relaxation_and_ground_state": ["The learned potential PET-MAD, first guess at the structure, which DFT may not use (8 atoms): 12 s on 4 vCPUs (AMD EPYC).", "r²SCAN single point, 12 runs (8 atoms): from 15 s (160 k-points, light settings) to 46 s (160 k-points, spin-polarised, light settings) on 4 vCPUs (Intel Xeon), summing to 6.2 min.", "r²SCAN relaxation, 2 runs (8 atoms, 5 steps): 10 s (200 k-points) and 17 s (490 k-points) on 16 vCPUs (Intel Xeon).", "r²SCAN single point with band energies (8 atoms, 240 k-points, bands at 228 k-points): 15 s on 16 vCPUs (Intel Xeon).", "r²SCAN single point with density of states (8 atoms, 108 k-points, 864-point k-mesh for the density of states): 24 s on 4 vCPUs (Intel Xeon).", "r²SCAN+SOC single point with density of states (8 atoms, 108 k-points, 864-point k-mesh for the density of states): 29 s on 16 vCPUs (Intel Xeon).", "Together these used 46 vCPU-minutes."]}}